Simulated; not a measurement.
{"formula": "Sc5Mg2Rh2Pt", "space_group": "P4/mbm", "property": "relaxed structure and formation energy", "method": {"name": "r²SCAN", "program": "dft", "known_error": "On alloys and other crystals with few anions or none in our tests, it missed measured formation enthalpies by 0.05 eV per atom and volumes by 1.5% on average. Its competing phases and elements may have used any of our builds. Put on one zero, their energies agreed within 0.13 meV per atom in nine of ten, but about one magnetic run in fifty ended in another state."}, "notes": ["A learned potential took the relaxation's first steps, and DFT finished it. No distortion of lower symmetry was looked for, except any that an order of spins or orbitals brings, so the crystal may be unstable against one.", "The values with spin–orbit coupling rest on a further run, with no atom moved. All the others leave it out.", "The hull is built from a list of measured and predicted phases of these elements, in the same method. Most of those were relaxed by a learned potential and then loosely by DFT, which in a few left the potential's cell as it was.", "In our tests the cohesive energies of 22 transition metals missed by 0.4 eV per atom on average, and a compound carries its elements' errors in proportion.", "The states at the Fermi level are averaged over about 0.1 eV.", "A label such as Sc1 counts that element's sites, in the structure's order.", "The formation energy is relative to hcp Sc (ferromagnetic in r²SCAN, unlike the real metal; the moments lower that metal by about 40 meV per Sc atom), hcp Mg, fcc Rh and fcc Pt.", "Our list of phases has no other structure of this formula, so none was compared."], "values": {"formation_energy_eV_per_atom": -0.686, "energy_above_hull_meV_per_atom": 69, "cohesive_energy_eV_per_atom": 4.7, "band_gap_eV": 0.0, "states_at_fermi_level_per_eV_per_atom": 0.88, "unenhanced_sommerfeld_coefficient_mJ_per_K2_per_mol_of_atoms": 2.06, "density_g_per_cm3": 5.49, "volume_Å3_per_atom": 20.38, "magnetic_order": "none", "formation_energy_with_spin_orbit_eV_per_atom": -0.679, "band_gap_with_spin_orbit_eV": 0.0, "states_at_fermi_level_with_spin_orbit_per_eV_per_atom": 0.85, "dimensions_of_bonding": 3, "is_polar": false, "nearest_neighbours_Å": {"Sc–Rh": 2.62, "Sc–Pt": 2.84, "Mg–Rh": 2.97}, "neighbours": {"Sc1": "4 Rh at 2.67 Å, 4 Mg at 3.22 Å and 6 Sc (2 at 3.34 and 4 at 3.43 Å)", "Sc2": "2 Rh at 2.62 Å, 2 Pt at 2.84 Å, 5 Sc (2 at 3.24, 2 at 3.34 and 1 at 3.43 Å) and 4 Mg (2 at 3.30 and 2 at 3.46 Å)", "Mg": "3 Rh (1 at 2.97 and 2 at 3.45 Å), 10 Sc (2 at 3.22, 4 at 3.30 and 4 at 3.46 Å) and 2 Mg at 3.34 Å", "Rh": "6 Sc (4 at 2.62 and 2 at 2.67 Å), 3 Mg (1 at 2.97 and 2 at 3.45 Å) and 2 Rh at 3.34 Å", "Pt": "8 Sc at 2.84 Å [cube]"}, "shortest_distances_of_other_pairs_Å": {"Pt–Pt": 3.34}, "lowest_mixture_of_other_formulas": [{"formula": "ScRh", "space_group": "Pm-3m", "share_of_atoms": 0.362, "formation_energy_eV_per_atom": -1.075, "structure_is_from": "the Materials Project"}, {"formula": "Sc2Pt", "space_group": "Pnma", "share_of_atoms": 0.3, "formation_energy_eV_per_atom": -1.047, "structure_is_from": "the Materials Project"}, {"formula": "ScMg3", "space_group": "P6_3/mmc", "share_of_atoms": 0.267, "formation_energy_eV_per_atom": -0.033, "structure_is_from": "the Materials Project"}, {"formula": "Sc11Rh4", "space_group": "Fm-3m", "share_of_atoms": 0.071, "formation_energy_eV_per_atom": -0.601, "structure_is_by_analogy": true}], "energy_above_that_mixture_meV_per_atom": 69}, "structure": {"cell": {"a": 11.044, "c": 3.342}, "sites": [["Sc", "2c", 0, 0.5, 0.5], ["Sc", "8j", 0.0665, 0.1965, 0.5], ["Mg", "4g", 0.1765, 0.6765, 0], ["Rh", "4g", 0.367, 0.867, 0], ["Pt", "2a", 0, 0, 0]], "relaxed_in": "r²SCAN", "before_relaxation": {"source": "a calculated one from the Alexandria database", "space_group": "P4/mbm", "cell": {"a": 11.06, "c": 3.37}, "sites": [["Sc", "2c", 0, 0.5, 0.5], ["Sc", "8j", 0.0667, 0.1969, 0.5], ["Mg", "4g", 0.1762, 0.6762, 0], ["Rh", "4g", 0.3675, 0.8675, 0], ["Pt", "2a", 0, 0, 0]]}}, "notes_on_the_results": {"notes": ["No lower state came from starting with parallel or opposed spins."]}, "run_times": {"relaxation_and_ground_state": ["The learned potential PET-MAD, first guess at the structure, which DFT may not use (20 atoms): 17 s on 4 vCPUs (Intel Xeon).", "r²SCAN single point, 2 runs (20 atoms): 21 s (108 k-points, light settings) and 27 s (20 k-points, spin-polarised) on 4 vCPUs (Intel Xeon).", "r²SCAN single point, 19 runs: from 8 s (20 atoms, 108 k-points, spin-polarised, light settings) to 52 s (40 atoms, 54 k-points, spin-polarised, light settings) on 16 vCPUs, summing to 5.6 min.", "r²SCAN relaxation, 2 runs (20 atoms): 10 s (108 k-points, 6 steps) and 32 s (256 k-points, 7 steps) on 16 vCPUs.", "r²SCAN single point with band energies (20 atoms, 108 k-points, bands at 84 k-points): 19 s on 16 vCPUs (Intel Xeon).", "r²SCAN single point with density of states (20 atoms, 81 k-points, 648-point k-mesh for the density of states): 23 s on 16 vCPUs (Intel Xeon).", "r²SCAN+SOC single point with density of states (20 atoms, 81 k-points, 648-point k-mesh for the density of states): 48 s on 16 vCPUs (AMD EPYC).", "Together these used 2.2 vCPU-hours."]}}